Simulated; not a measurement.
{"formula": "Mg2Al", "space_group": "P-62m", "property": "optical response and colour of a metal", "method": {"name": "r²SCAN", "program": "dft", "known_error": "In our tests on 21 metals, its reflectance near 633 nm missed the measured one by 4 percentage points in the median, but by 19 to 28 in copper, TiN and AuAl₂, and in an earlier test by 38 in VN."}, "notes": ["The spectrum is that of independent particles, without local fields or spin–orbit coupling. The free electrons' damping isn't calculated, but taken as 0.1 eV. The transitions between bands are smeared by 0.1 eV, and their lifetimes, which would smooth peaks and dips, are left out.", "A reflectance is a flat surface's at normal incidence, and the colour is that of its mirror reflection in daylight. They and ε are means over polarisations. The film is free-standing and has that mean ε, and the sunlight is AM1.5G. The sphere is far smaller than the wavelength, and a value for a range is a mean over photon energy.", "The lowest plasmon is taken as the first energy at which ε₁ rises through zero with an ε₂ under 2, or under 5 if that zero is sharp. The strongest peak of energy loss can lie far higher. Over 8 eV ε₁ often grazes zero, so the plasmon can be many eV wide, and another zero could have counted. Its energy hasn't been tested against measurement."], "values": {"unscreened_plasma_energy_of_free_electrons_eV": 6.99, "least_unscreened_plasma_energy_over_polarisations_eV": 6.62, "polarisation_of_plasmon_and_onset": "along c", "lowest_plasmon_eV": 12.48, "interband_onset_eV": null, "reflectance_percent": {"450 nm": 85, "550 nm": 84, "633 nm": 84, "650 nm": 84}, "permittivity_at_633_nm": {"ε1": -36, "ε2": 26}, "interband_ε2": {"0.5 eV": 76, "0.75 eV": 55, "1 eV": 45, "1.25 eV": 58, "1.5 eV": 58, "2 eV": 24, "3 eV": 6.2, "5 eV": 1.1}, "plasmonic_quality_−ε1/ε2_at_633_nm": 1.4, "colour_CIELAB": {"L*": 94, "a*": 0, "b*": -1, "C*": 1}, "sunlight_absorbed_by_an_opaque_piece_percent": 18, "daylight_through_a_10_nm_film_percent": 13, "width_of_hyperbolic_range_eV": 0.0, "absorption_of_a_small_sphere_in_water_um2_per_um3": {"400 to 700 nm": 5.5, "700 to 1350 nm": 2.0}, "mean_interband_ε2_from_800_to_2500_nm": 56}, "structure": {"cell": {"a": 8.161, "c": 3.168}, "sites": [["Mg", "3f", 0.37, 0, 0], ["Mg", "3g", 0.707, 0, 0.5], ["Al", "1a", 0, 0, 0], ["Al", "2d", "1/3", "2/3", 0.5]], "relaxed_in": "r²SCAN", "starting_structure": "a calculated one from the Alexandria database"}, "ground_state": {"method": "r²SCAN", "program": "dft", "energy_above_hull_meV_per_atom": 27, "magnetic_order": "none"}, "notes_on_the_results": {"notes": ["The free electrons' plasma energy is 6.99 eV (6.6 across c and 7.7 along c). The plasmon is given for light polarised along c, where the crystal conducts best. With the transitions between bands, the lowest plasmon lies at 12.48 eV, where that polarisation's ε₁ rises through zero and ε₂, with the free electrons' part, is 0.05.", "Up to 8 eV, the mean ε₂ of the transitions between bands has a local peak of 65 at 1.4 eV. For light polarised along c, the ε₂ of the transitions between bands is already over 1 at 0.3 eV, the lowest energy that is looked at, so no onset is given. But it falls under 1 higher up. Counting only energies below 5 eV, it stays there longest from 4.75 eV, and that stretch lasts up to 18 eV, as far as is looked. A clear window, in which it stays under 1 just above the plasmon, is looked for only where the plasmon lies under 5 eV.", "At 633 nm, depending on the polarisation, it reflects 82% across c and 86% along c, a contrast of 4 points.", "The absorption of a small sphere of it in water has no strong, clear peak between 0.5 and 5 eV, but rises to 106 μm² per μm³ by 5 eV. The sphere's plasmon needs ε₁ near −3.5 and a small ε₂.", "From 1.12 eV to 1.32 eV, ε₁ is negative for one polarisation and positive for another. But to count as hyperbolic it has to be larger in size than ε₂ in both, and no such range is 0.05 eV wide. Within that stretch it comes nearest at 1.24 eV, where ε is 7.7 + 61i across c and −61 + 57i along c."]}, "run_times": {"this_property": ["r²SCAN single point with independent-particle optics (9 atoms, 378 k-points, 91 bands, k·p interpolation between the k-points): 86 s on 4 vCPUs (AMD EPYC)."]}}